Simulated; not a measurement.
{"formula": "BaCO3", "space_group": "Pnma", "property": "relaxed structure and ground state", "method": {"name": "rVV10", "program": "VASP 6.6.1", "in_general": "The crystal is relaxed with density functional theory in VASP, a plane-wave PAW code, using rVV10, a nonlocal van der Waals functional, with spin. DFT starts from a learned potential's guess (PET-MAD or PET-OMat) where that lies near the starting structure, and from the starting structure too where the guess goes far. A few collinear magnetic orders are tried wherever a moment survives, and the relaxation keeps the starting symmetry unless such an order lowers it. All this is at 0 K, for perfectly ordered crystals, without zero-point energy, spin–orbit coupling or a Hubbard U. VASP gives the energies, forces and stresses, and our own optimiser moves the atoms and the cell, with the stress corrected for the finite cutoff."}, "values": {"volume_Å3_per_atom": 15.34, "density_g_per_cm3": 4.27, "formation_energy_eV_per_atom": -2.406, "band_gap_eV": 4.22, "least_direct_gap_eV": 4.22, "magnetic_order": "none"}, "structure": {"cell": {"a": 6.377, "b": 5.361, "c": 8.97}, "sites": [["Ba", "4c", 0.245, 0.25, 0.0835], ["C", "4c", 0.0831, 0.25, 0.7433], ["O", "4c", 0.0914, 0.25, 0.5982], ["O", "8d", 0.0831, 0.0395, 0.816]], "relaxed_in": "rVV10", "starting_structure": "a measured one from the Crystallography Open Database", "before_relaxation": {"space_group": "Pnma", "cell": {"a": 6.434, "b": 5.315, "c": 8.904}, "sites": [["Ba", "4c", 0.2456, 0.25, 0.0836], ["C", "4c", 0.0783, 0.25, 0.7444], ["O", "4c", 0.0894, 0.25, 0.5989], ["O", "8d", 0.082, 0.0399, 0.8168]]}}, "measured": ["Measured at an unlisted temperature: a = 6.434 Å, b = 5.315 Å and c = 8.904 Å (Antao and Hassan, The Canadian Mineralogist, 2009; COD 9013804). The relaxed volume is 0.7% larger. In the measured cell, the relaxed fractional coordinates put every atom within 0.04 Å of its measured place."], "notes_on_the_results": {"notes": ["Relaxed BaCO₃: space group Pnma, 20 atoms in the primitive cell, 15.34 Å³ per atom, 4.27 g/cm³", "Neighbours: Ba has 9 O at 2.75 to 2.88 Å. C has 3 O at 1.30 Å. O1 has 1 C at 1.30 Å and 3 Ba (1 at 2.75 and 2 at 2.88 Å). O2 has 1 C at 1.30 Å and 3 Ba (1 at 2.76, 1 at 2.82 and 1 at 2.85 Å). The shortest Ba–C distance is 3.22 Å.", "Formation energy: −2.406 eV per atom, from bcc Ba (space group Im-3m), graphite (space group P6_3/mmc) and O₂ molecules.", "Magnetism: no moments survive from a start with parallel spins.", "Band gap (rVV10): 4.22 eV, direct, at Γ."]}, "run_times": {"this_calculation": ["VASP, rVV10 single point, 2 runs (20 atoms): 76 s (72 k-points) and 95 s (18 k-points, spin-polarised, light settings) on 32 vCPUs (Intel Xeon).", "The learned potential PET-OMat, finite-difference Hessian to precondition DFT's relaxation (20 atoms): 11 s on 4 vCPUs (Intel Xeon).", "VASP, rVV10 relaxation (20 atoms, 18 k-points, 4 steps): 2.4 min on 32 vCPUs (Intel Xeon).", "VASP, rVV10 single point with band energies (20 atoms, 36 k-points, bands at 76 k-points): 2.5 min on 32 vCPUs (Intel Xeon).", "Together these used 4.2 vCPU-hours."]}}